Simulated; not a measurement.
{"formula": "La6SnSb", "space_group": "P4/mmm", "property": "optical response and colour of a metal", "method": {"name": "r²SCAN", "program": "dft", "known_error": "In our tests on 21 metals, its reflectance near 633 nm missed the measured one by 4 percentage points in the median, but by 19 to 28 in copper, TiN and AuAl₂, and in an earlier test by 38 in VN."}, "notes": ["The spectrum is that of independent particles, without local fields or spin–orbit coupling. The free electrons' damping isn't calculated, but taken as 0.1 eV. The transitions between bands are smeared by 0.1 eV, and their lifetimes, which would smooth peaks and dips, are left out.", "A reflectance is a flat surface's at normal incidence, and the colour is that of its mirror reflection in daylight. They and ε are means over polarisations. The film is free-standing and has that mean ε, and the sunlight is AM1.5G. The sphere is far smaller than the wavelength, and a value for a range is a mean over photon energy. The dip is the lowest clear local minimum from 390 to 750 nm, and its place is only rough.", "r²SCAN misplaces the f levels of La, so the transitions from or to them are unreliable.", "The lowest plasmon is taken as the first energy at which ε₁ rises through zero with an ε₂ under 2, or under 5 if that zero is sharp. The strongest peak of energy loss can lie far higher. Over 8 eV ε₁ often grazes zero, so the plasmon can be many eV wide, and another zero could have counted. Its energy hasn't been tested against measurement."], "structure": {"cell": {"a": 5.028, "c": 10.068}, "sites": [["La", "1a", 0, 0, 0], ["La", "1b", 0, 0, 0.5], ["La", "4i", 0, 0.5, 0.2507], ["Sn", "1c", 0.5, 0.5, 0], ["Sb", "1d", 0.5, 0.5, 0.5]], "relaxed_in": "r²SCAN", "starting_structure": "a calculated one from the Alexandria database"}, "values": {"unscreened_plasma_energy_of_free_electrons_eV": 4.22, "least_unscreened_plasma_energy_over_polarisations_eV": 3.99, "polarisation_of_plasmon_and_onset": "none, as they are those of the mean ε", "lowest_plasmon_eV": 10.18, "interband_onset_eV": null, "reflectance_percent": {"450 nm": 43, "550 nm": 59, "633 nm": 66, "650 nm": 64}, "permittivity_at_633_nm": {"ε1": -11, "ε2": 18}, "dip_in_reflectance": {"wavelength_nm": 450, "reflectance_percent": 43}, "interband_ε2": {"0.5 eV": 62, "0.75 eV": 57, "1 eV": 49, "1.25 eV": 30, "1.5 eV": 18, "2 eV": 16, "3 eV": 13, "5 eV": 7.6}, "plasmonic_quality_−ε1/ε2_at_633_nm": 0.59, "colour_CIELAB": {"L*": 82, "a*": 1, "b*": 13, "C*": 13}, "sunlight_absorbed_by_an_opaque_piece_percent": 35, "daylight_through_a_10_nm_film_percent": 32, "width_of_hyperbolic_range_eV": 0.0, "absorption_of_a_small_sphere_in_water_um2_per_um3": {"400 to 700 nm": 20, "700 to 1350 nm": 4.9}, "mean_interband_ε2_from_800_to_2500_nm": 43}, "ground_state": {"method": "r²SCAN", "program": "dft", "energy_above_hull_meV_per_atom": 45, "magnetic_order": "none"}, "notes_on_the_results": {"notes": ["The free electrons' plasma energy is 4.22 eV (4.3 across c and 4.0 along c). The mean ε₁ first rises through zero at 2.79 eV, but with an ε₂ of 11 that is too damped to count as a plasmon. The lowest zero that is sharp, or has little loss, is the plasmon at 10.18 eV.", "Up to 8 eV, the mean ε₂ of the transitions between bands has a local peak of 13 at 3.0 eV. It is already over 1 at 0.3 eV, the lowest energy that is looked at, so no onset is given. A clear window, in which it stays under 1 just above the plasmon, is looked for only where the plasmon lies under 5 eV.", "Between 0.5 and 5 eV, a small sphere of it in water absorbs with its most prominent peak at 2.64 eV, where its cross-section for each volume is 30 μm² per μm³ and ε is −2.6 + 9.0i for the polarisation that absorbs most. By 5 eV that cross-section has risen further, to 69. The sphere's plasmon needs ε₁ near −3.5 and a small ε₂.", "From 2.78 eV to 2.92 eV, ε₁ is negative for one polarisation and positive for another. But to count as hyperbolic it has to be larger in size than ε₂ in both, and no such range is 0.05 eV wide. Within that stretch it comes nearest at 2.89 eV, where ε is −0.74 + 13i across c and 0.59 + 13i along c."]}, "run_times": {"this_property": ["r²SCAN single point with independent-particle optics (8 atoms, 216 k-points, 192 bands, k·p interpolation between the k-points): 1.9 min on 4 vCPUs (AMD EPYC)."]}}